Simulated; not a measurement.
{"formula": "Ba2MoO5", "space_group": "Pna2_1", "property": "phonon spectrum", "method": {"name": "harmonic phonons by finite displacements in r²SCAN", "program": "The DFT code for the forces and phonopy 4.13 for the interpolation, with our own scripts for the force constants and sums", "known_error": "In our tests of r²SCAN on insulators without moments, the highest optical frequency at Γ, without any longitudinal shift, was typically 1.3% from the measured one (91 crystals) and the entropy at 298 K 1.2% (62), with nine in ten within about 6 and 4%, but one soft polar mode was 30% too low."}, "notes": ["The force constants are from frozen waves at 8 distinct wavevectors, on a superlattice that is at least 11 Å across.", "The LO–TO splitting is from Born charges and ε∞ found by perturbation theory with r²SCAN.", "The optical frequencies at Γ are without the shift of the longitudinal modes.", "The sums over the modes are given whether or not the crystal survives to each temperature, and leave out anharmonicity and thermal expansion.", "An instability between the calculated wavevectors could be missed, as could a weak one to a uniform strain.", "The Debye temperature is that of a Debye spectrum with the same mean frequency, and can lie far from the usual one, which rests on the sound waves.", "The dispersion's lines are in the reciprocal axes of the conventional cell, and run from Γ up to the wave that doubles the primitive cell. A point with * is interpolated, which is least sure for the lowest branches, and can make a real mode imaginary. At ζ = 0 the longitudinal modes have their shift for that direction. Only the lowest and the highest modes are listed, and … stands for the rest.", "Wavevectors q are in the reciprocal axes of the conventional cell.", "The remaining notes are on the crystal's structure and ground state.", "In a wide-gap oxide of Ti, V, Nb, Ta, Mo or W, the gap in r²SCAN is typically 0 to 15% below the measured edge of absorption, by our tests."], "structure": {"cell": {"a": 7.474, "b": 11.373, "c": 5.825}, "sites": [["Ba", "4a", 0.0228, 0.2123, 0.0045], ["Ba", "4a", 0.1898, 0.4158, 0.5], ["Mo", "4a", 0.1894, 0.0692, 0.5054], ["O", "4a", 0.0138, 0.0029, 0.7158], ["O", "4a", 0.0354, 0.1958, 0.4754], ["O", "4a", 0.1638, 0.6192, 0.2282], ["O", "4a", 0.182, 0.6138, 0.7467], ["O", "4a", 0.2249, 0.4101, 0.9716]], "relaxed_in": "r²SCAN", "starting_structure": "a guess, made by putting other elements into another crystal's structure, and relaxing or resizing it with learned potentials"}, "values": {"has_imaginary_modes": false, "highest_frequency_cm-1": 833, "optical_frequencies_at_gamma_cm-1": [38, 51, 56, 61, 69, 69, 72, 77, 78, 84, 88, 89, 94, 97, 100, 103, 103, 109, 111, 113, 115, 119, 119, 120, 127, 128, 137, 138, 141, 142, 142, 148, 153, 156, 158, 165, 168, 170, 179, 180, 185, 227, 233, 235, 236, 261, 265, 265, 266, 272, 277, 283, 289, 326, 327, 331, 335, 343, 345, 362, 366, 378, 382, 395, 399, 399, 401, 413, 430, 451, 457, 457, 459, 522, 528, 532, 533, 558, 564, 576, 621, 625, 640, 646, 684, 701, 716, 727, 729, 814, 817, 820, 823], "highest_longitudinal_frequency_at_gamma_cm-1": 833, "frequencies_at_zone_boundary_cm-1": {"q = (0, 1/2, 0)": [37, 37, 38, 38, 49, 49, 64, 64, 74, 74, 75, 75, 83, 83, 90, 90, 96, 96, 104, 104, 109, 109, 114, 114, 118, 118, 123, 123, 132, 132, 137, 137, 144, 144, 150, 150, 165, 165, 169, 169, 185, 185, 190, 190, 229, 229, 236, 236, 263, 263, 267, 267, 276, 276, 286, 286, 330, 330, 330, 330, 345, 345, 365, 365, 389, 389, 397, 397, 408, 408, 419, 419, 455, 455, 461, 461, 530, 530, 532, 532, 560, 560, 624, 624, 637, 637, 693, 693, 714, 714, 729, 729, 817, 817, 824, 824], "q = (1/2, 0, 0)": [45, 45, 55, 55, 62, 62, 65, 65, 76, 76, 78, 78, 84, 84, 88, 88, 96, 96, 101, 101, 109, 109, 112, 112, 118, 118, 124, 124, 138, 138, 143, 143, 145, 145, 150, 150, 155, 155, 169, 169, 171, 171, 185, 185, 227, 227, 246, 246, 260, 260, 270, 270, 276, 276, 288, 288, 331, 331, 338, 338, 346, 346, 374, 374, 378, 378, 402, 402, 415, 415, 421, 421, 448, 448, 457, 457, 529, 529, 550, 550, 569, 569, 592, 592, 639, 639, 659, 659, 717, 717, 747, 747, 816, 816, 828, 828], "q = (1/2, 1/2, 0)": [46, 46, 51, 51, 58, 58, 64, 64, 75, 75, 80, 80, 85, 85, 94, 94, 101, 101, 104, 104, 106, 106, 109, 109, 116, 116, 123, 123, 134, 134, 142, 142, 143, 143, 155, 155, 157, 157, 168, 168, 172, 172, 182, 182, 228, 228, 246, 246, 261, 261, 268, 268, 275, 275, 290, 290, 333, 333, 334, 334, 347, 347, 375, 375, 378, 378, 403, 403, 408, 408, 420, 420, 449, 449, 460, 460, 533, 533, 541, 541, 580, 580, 587, 587, 634, 634, 663, 663, 717, 717, 746, 746, 817, 817, 826, 826], "q = (0, 1/2, 1/2)": [48, 48, 54, 54, 59, 59, 67, 67, 72, 72, 80, 80, 84, 84, 87, 87, 93, 93, 97, 97, 109, 109, 113, 113, 122, 122, 125, 125, 141, 141, 145, 145, 152, 152, 163, 163, 164, 164, 175, 175, 214, 214, 218, 218, 225, 225, 230, 230, 262, 262, 269, 269, 300, 300, 313, 313, 333, 333, 338, 338, 350, 350, 364, 364, 377, 377, 384, 384, 406, 406, 412, 412, 459, 459, 468, 468, 531, 531, 540, 540, 562, 562, 595, 595, 631, 631, 653, 653, 737, 737, 757, 757, 812, 812, 822, 822], "q = (0, 0, 1/2)": [51, 51, 54, 54, 62, 62, 64, 64, 75, 75, 78, 78, 81, 81, 88, 88, 98, 98, 100, 100, 105, 105, 111, 111, 123, 123, 124, 124, 138, 138, 145, 145, 156, 156, 162, 162, 165, 165, 174, 174, 213, 213, 214, 214, 228, 228, 230, 230, 264, 264, 266, 266, 302, 302, 316, 316, 330, 330, 339, 339, 356, 356, 357, 357, 377, 377, 384, 384, 407, 407, 416, 416, 462, 462, 463, 463, 532, 532, 537, 537, 561, 561, 597, 597, 635, 635, 649, 649, 737, 737, 757, 757, 813, 813, 822, 822], "q = (1/2, 1/2, 1/2)": [56, 56, 62, 62, 67, 67, 72, 72, 80, 80, 80, 80, 89, 89, 90, 90, 95, 95, 98, 98, 106, 106, 118, 118, 123, 123, 123, 123, 143, 143, 144, 144, 158, 158, 161, 161, 166, 166, 168, 168, 211, 211, 218, 218, 224, 224, 228, 228, 263, 263, 271, 271, 300, 300, 301, 301, 334, 334, 335, 335, 359, 359, 361, 361, 379, 379, 380, 380, 406, 406, 411, 411, 460, 460, 466, 466, 523, 523, 532, 532, 569, 569, 580, 580, 649, 649, 650, 650, 744, 744, 747, 747, 814, 814, 819, 819], "q = (1/2, 0, 1/2)": [60, 60, 60, 60, 69, 69, 69, 69, 79, 79, 79, 79, 90, 90, 90, 90, 96, 96, 96, 96, 115, 115, 115, 115, 121, 121, 121, 121, 144, 144, 144, 144, 159, 159, 159, 159, 169, 169, 169, 169, 215, 215, 215, 215, 224, 224, 224, 224, 268, 268, 268, 268, 301, 301, 301, 301, 332, 332, 332, 332, 360, 360, 360, 360, 380, 380, 380, 380, 410, 410, 410, 410, 461, 461, 461, 461, 528, 528, 528, 528, 576, 576, 576, 576, 650, 650, 650, 650, 745, 745, 745, 745, 816, 816, 816, 816]}, "dispersion_cm-1": {"(ζ, 0, 0)": {"ζ = 0": [0, 0, 0, 38, 51, 56, 61, 69, 72, 73, 77, 79, 85, 88, 90, 94, 97, "…", 754, 814, 817, 820, 833], "ζ = 1/4*": [25, 30, 42, 46, 55, 59, 60, 71, 73, 77, 78, 81, 85, 85, 86, "…", 752, 815, 816, 823, 832], "ζ = 1/2": [45, 45, 55, 55, 62, 62, 65, 65, 76, 76, 78, 78, 84, 84, 88, 88, 96, 96, 101, 101, 109, 109, 112, 112, 118, 118, 124, 124, 138, 138, "…", 659, 659, 717, 717, 747, 747, 816, 816, 828, 828]}, "(0, ζ, 0)": {"ζ = 0": [0, 0, 0, 38, 52, 56, 61, 69, 69, 72, 77, 78, 84, 88, 89, 94, 98, "…", 729, 729, 814, 820, 823, 825], "ζ = 1/4*": [19, 20, 36, 42, 48, 53, 55, 69, 69, 73, 75, 77, 86, 90, 91, "…", 729, 729, 814, 819, 823, 825], "ζ = 1/2": [37, 37, 38, 38, 49, 49, 64, 64, 73, 73, 75, 75, 83, 83, 90, 90, 96, 96, 104, 104, 109, 109, 114, 114, 118, 118, 123, 123, 132, 132, "…", 693, 693, 714, 714, 729, 729, 817, 817, 824, 824]}, "(0, 0, ζ)": {"ζ = 0": [0, 0, 0, 38, 51, 56, 61, 69, 70, 72, 77, 78, 84, 88, 89, 94, 97, "…", 761, 817, 820, 823, 825], "ζ = 1/4*": [29, 37, 41, 53, 53, 61, 66, 69, 72, 73, 77, 80, 82, 86, 86, "…", 761, 815, 815, 822, 824], "ζ = 1/2": [51, 51, 54, 54, 62, 62, 64, 64, 75, 75, 78, 78, 81, 81, 88, 88, 98, 98, 100, 100, 105, 105, 111, 111, 123, 123, 124, 124, 138, 138, "…", 649, 649, 737, 737, 757, 757, 813, 813, 822, 822]}}, "density_of_states": {"bin_width_cm-1": 50, "percent_of_modes": [2, 17, 15, 10, 6, 7, 7, 7, 5, 4, 4, 4, 3, 2, 3, 1, 4]}, "mean_frequency_cm-1": 305, "mean_frequency_by_element_cm-1": {"Ba": 99, "Mo": 273, "O": 394}, "debye_temperature_of_the_mean_frequency_K": 586, "widest_gap_cm-1": 54, "branch_groups": [{"branches": 48, "range_cm-1": [0, 249], "kinetic_energy_percent": {"Ba": 49, "O": 36, "Mo": 15}}, {"branches": 24, "range_cm-1": [256, 430], "kinetic_energy_percent": {"O": 87, "Mo": 12}}, {"branches": 4, "range_cm-1": [448, 468], "kinetic_energy_percent": {"O": 99}}, {"branches": 16, "range_cm-1": [522, 761], "kinetic_energy_percent": {"O": 89, "Mo": 11}}, {"branches": 4, "range_cm-1": [812, 833], "kinetic_energy_percent": {"O": 94}}], "zero_point_energy_meV_per_atom": 56.8, "vibrational_free_energy_meV_per_atom": {"50 K": 56, "100 K": 53, "200 K": 39, "298 K": 17, "600 K": -89, "1000 K": -286}, "vibrational_entropy_J_per_K_mol_atoms": {"50 K": 2.9, "100 K": 8.5, "200 K": 18.1, "298 K": 25.5, "600 K": 40.9, "1000 K": 53.1}, "isochoric_heat_capacity_J_per_K_mol_atoms": {"50 K": 5.4, "100 K": 10.8, "200 K": 17.0, "298 K": 20.1, "600 K": 23.4, "1000 K": 24.4}, "isochoric_specific_heat_at_298_K_J_per_g_K": 0.357, "mean_on_site_force_constant_N_per_m": {"Ba": 99, "Mo": 659, "O": 188}, "rms_displacement_along_one_axis_at_298_K_Å": {"Ba": 0.095, "Mo": 0.074, "O": 0.107}, "rms_displacement_along_one_axis_at_0_K_Å": {"Ba": 0.038, "Mo": 0.034, "O": 0.063}, "rms_displacement_by_axis_at_298_K_Å": {"Ba": {"a": 0.102, "b": 0.09, "c": 0.092}, "Mo": {"a": 0.082, "b": 0.07, "c": 0.071}, "O": {"a": 0.112, "b": 0.103, "c": 0.106}}}, "measured": ["Measured on Ba2MoO5 (Pnma): standard entropy 223 J/(mol K), or 27.9 J/(K·mol of atoms) (powder, 298.15 K, thermal-relaxation calorimetry).", "Measured on Ba2MoO5 (Pnma): standard entropy 223 J/(mol K) (powder, 298.15 K, thermal-relaxation calorimetry)."], "ground_state": {"method": "r²SCAN", "program": "dft", "energy_above_hull_meV_per_atom": 0, "magnetic_order": "none"}, "notes_on_the_results": {"notes": ["The zone's boundary is listed only where a wave doubles the cell. The softest mode there has 69% of its kinetic energy on Ba, 18% on Mo and 13% on O, and moves the atoms mostly along a. Ba moves furthest."]}, "run_times": {"this_property": ["r²SCAN single point (32 atoms, 32 k-points): 53 s on 4 vCPUs (AMD EPYC).", "r²SCAN single point, 216 runs: from 12 s (32 atoms, 32 k-points) to 75 s (64 atoms, 16 k-points) on 16 vCPUs, summing to 1.9 h.", "r²SCAN DFPT permittivity and Born charges with their ground state (32 atoms, 16 k-points, further k-points of its own for the field's response): 29 s on 16 vCPUs (AMD EPYC).", "phonopy, phonon spectrum and thermal properties from given force constants (32 atoms): 7 s on 4 vCPUs (AMD EPYC).", "phonopy, phonon density of states from given force constants (32 atoms): 3 s on 4 vCPUs (AMD EPYC).", "phonopy, phonon dispersion from given force constants (32 atoms): 2 s on 4 vCPUs (AMD EPYC).", "Together these used 31 vCPU-hours."]}}